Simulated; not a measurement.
{"formula": "CdS", "space_group": "P6_3mc", "property": "point defect", "of": {"defect": "interstitial H"}, "method": {"name": "HSE06 supercell at one k-point, with the atoms held where r²SCAN+rVV10 left them after a search in PBEsol, and corrected for its size", "program": "VASP 6.6.1, with our DFT code for the band gap and the permittivities, and pydefect 0.10.1 for the correction", "known_error": "Hydrogen's levels were 0.09 eV from measured ones on average in eight semiconductors."}, "notes": ["Charges from +1 to −1 were calculated, in a supercell of 56 atoms whose images lie 11.0 Å apart. There, at one mean-value k-point, away from Γ, VASP relaxed 13 defect structures with PBEsol, and then, with r²SCAN+rVV10, the best at each charge that the defect held. A relaxation stops, often at its first step in the second functional, once it is predicted to gain under 4 meV more in the first or 8 meV in the second, and that gain is counted. One that runs out of steps may have up to 50 meV left. The size correction (after Kumagai and Oba) uses a static permittivity of 8.7 to 9.0 by axis.", "Only its likeliest places were calculated, so a lower one may have been missed. Only the nearest neighbours are listed, so longer bonds may be left out.", "The remaining notes are on the crystal's structure and ground state.", "A crystal with this formula and space group has been made, but this one began from another, predicted structure, and needn't have the same arrangement of atoms.", "The gap in r²SCAN+rVV10 is typically 20 to 30% too narrow, by our tests."], "caution": "Some of these results are doubtful; see the notes after them.", "values": {"host_band_gap_eV": 2.18, "stable_charges": [1, -1], "further_charges_may_be_stable": true, "transition_levels": [{"charges": "+1/-1", "above_valence_band_eV": 2.14, "below_conduction_band_eV": 0.05}]}, "structure": {"cell": {"a": 4.141, "c": 13.489}, "sites": [["Cd", "2a", 0, 0, 0], ["Cd", "2b", "1/3", "2/3", 0.2502], ["S", "2a", 0, 0, 0.188], ["S", "2b", "1/3", "2/3", 0.4382]], "relaxed_in": "r²SCAN+rVV10", "starting_structure": "a calculated one from the Alexandria database"}, "ground_state": {"method": "r²SCAN+rVV10", "program": "our DFT code", "energy_above_hull_meV_per_atom": 0, "magnetic_order": "none"}, "notes_on_the_results": {"notes": ["VASP then ran HSE06 on three of the defect's structures and on the perfect cell, with the atoms held. Those are the states that were stable in r²SCAN or might become so, and the hybrid hasn't tested any other charge. The valence-band top is the perfect cell's highest level, moved by r²SCAN's step from its k-point to the true top, and the gap of 2.2 eV is HSE06's by our DFT code.", "As the Fermi level rises through the gap, the defect's charge goes from +1 to −1. (+1/−1) lies 2.14 eV above the valence-band top and 0.05 eV below the conduction-band bottom. It takes more than one electron at once, but there the charge 0 lies 0.02 eV higher by a hydrogen-like estimate, so near that a negative U isn't shown.", "Counting from the valence-band top, the study from r²SCAN+rVV10's energies, in the same gap, has (+1/−1) at 1.94 eV.", "At a charge of +1, it has 1 S at 1.35 Å. At a charge of −1, it has 4 Cd at 2.21 to 2.28 Å.", "The level (+1/−1) lies so near the conduction-band bottom that the charge −1 may not be stable."]}, "run_times": {"this_property": ["Our DFT code, r²SCAN single point, 2 runs (8 atoms): 5 s (72 k-points) and 13 s (243 k-points) on 4 vCPUs (AMD EPYC).", "Our DFT code, r²SCAN single point with band energies, 3 runs (8 atoms): from 8 s (72 k-points, bands at 46 k-points) to 10 s (147 k-points, bands at 4 k-points) on 4 vCPUs (AMD EPYC), summing to 27 s.", "Our DFT code, HSE06 single point (8 atoms, 72 k-points): 27 s on 16 vCPUs (AMD EPYC).", "Our DFT code, r²SCAN DFPT Γ-point phonons, permittivity and Born charges with their ground state (8 atoms, 98 k-points, 300-point k-mesh for the density and further k-points of its own for the field's response): 65 s on 16 vCPUs (AMD EPYC).", "pydefect, finite-size charge corrections, 15 runs: 2 to 4 s each on 4 vCPUs, summing to 42 s.", "Its runs, timed or not, include those on the perfect crystal, and the semilocal search for the defect's structures."]}}